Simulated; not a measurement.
{"formula": "Y3Pt3Zn", "space_group": "Cmcm", "property": "optical response and colour of a metal", "method": {"name": "r²SCAN", "program": "dft", "known_error": "In our tests on 21 metals, its reflectance near 633 nm missed the measured one by 4 percentage points in the median, but by 19 to 28 in copper, TiN and AuAl₂, and in an earlier test by 38 in VN."}, "notes": ["The spectrum is that of independent particles, without local fields or spin–orbit coupling. The free electrons' damping isn't calculated, but taken as 0.1 eV. The transitions between bands are smeared by 0.1 eV, and their lifetimes, which would smooth peaks and dips, are left out.", "A reflectance is a flat surface's at normal incidence, and the colour is that of its mirror reflection in daylight. They and ε are means over polarisations. The film is free-standing and has that mean ε, and the sunlight is AM1.5G. The sphere is far smaller than the wavelength, and a value for a range is a mean over photon energy.", "The lowest plasmon is taken as the first energy at which ε₁ rises through zero with an ε₂ under 2, or under 5 if that zero is sharp. The strongest peak of energy loss can lie far higher. Over 8 eV ε₁ often grazes zero, so the plasmon can be many eV wide, and another zero could have counted. Its energy hasn't been tested against measurement."], "values": {"unscreened_plasma_energy_of_free_electrons_eV": 3.38, "least_unscreened_plasma_energy_over_polarisations_eV": 2.18, "polarisation_of_plasmon_and_onset": "along a", "lowest_plasmon_eV": 12.75, "interband_onset_eV": null, "reflectance_percent": {"450 nm": 43, "550 nm": 56, "633 nm": 61, "650 nm": 61}, "permittivity_at_633_nm": {"ε1": -7.5, "ε2": 15}, "interband_ε2": {"0.5 eV": 72, "0.75 eV": 57, "1 eV": 43, "1.25 eV": 28, "1.5 eV": 23, "2 eV": 14, "3 eV": 8.1, "5 eV": 7.7}, "plasmonic_quality_−ε1/ε2_at_633_nm": 0.49, "colour_CIELAB": {"L*": 79, "a*": 1, "b*": 13, "C*": 13}, "sunlight_absorbed_by_an_opaque_piece_percent": 40, "daylight_through_a_10_nm_film_percent": 36, "width_of_hyperbolic_range_eV": 0.0, "absorption_of_a_small_sphere_in_water_um2_per_um3": {"400 to 700 nm": 24, "700 to 1350 nm": 5.2}, "mean_interband_ε2_from_800_to_2500_nm": 43}, "structure": {"cell": {"a": 4.077, "b": 10.37, "c": 14.035}, "sites": [["Y", "4c", 0, 0.0304, 0.25], ["Y", "8f", 0, 0.3023, 0.1064], ["Pt", "4c", 0, 0.7559, 0.25], ["Pt", "8f", 0, 0.4116, 0.5903], ["Zn", "4a", 0, 0, 0]], "relaxed_in": "r²SCAN", "starting_structure": "a calculated one from the Alexandria database"}, "ground_state": {"method": "r²SCAN", "program": "dft", "energy_above_hull_meV_per_atom": 50, "magnetic_order": "none"}, "notes_on_the_results": {"notes": ["The free electrons' plasma energy is 3.38 eV (4.6 along a, 2.2 along b and 2.8 along c). The plasmon is given for light polarised along a, where the crystal conducts best. That polarisation's ε₁ first rises through zero at 2.95 eV, but with an ε₂ of 5.3 that is too damped to count as a plasmon. The lowest zero that is sharp, or has little loss, is the plasmon at 12.75 eV.", "For light polarised along a, the ε₂ of the transitions between bands is already over 1 at 0.3 eV, the lowest energy that is looked at, so no onset is given. A clear window, in which it stays under 1 just above the plasmon, is looked for only where the plasmon lies under 5 eV.", "At 633 nm, by axis, ε is −13 + 15i along a, −3.7 + 17i along b and −5.5 + 15i along c. Depending on the polarisation, it reflects 70% along a, 55% along b and 57% along c, a contrast of 15 points.", "The absorption of a small sphere of it in water has no strong, clear peak between 0.5 and 5 eV, but rises to 61 μm² per μm³ by 5 eV. The sphere's plasmon needs ε₁ near −3.5 and a small ε₂.", "From 4.31 eV to 5.28 eV, ε₁ is negative for one polarisation and positive for another, and that is the widest of several such stretches. But to count as hyperbolic it has to be larger in size than ε₂ in both, and no such range is 0.05 eV wide. Within that stretch it comes nearest at 4.63 eV, where ε is 1.1 + 8.1i along a, −0.51 + 9.9i along b and −1.1 + 8.1i along c."]}, "run_times": {"this_property": ["r²SCAN single point with independent-particle optics (14 atoms, 288 k-points, 144-point k-mesh for the optics, 247 bands, k·p interpolation between the k-points): 4.0 min on 16 vCPUs (Intel Xeon)."]}}